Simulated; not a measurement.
{"material": "amorphous Zr₀.₇Si₀.₃O₂ on GaN", "family": "amorphous insulators on GaN and silicon carbide", "design": {"channel": "GaN", "host": "Zr", "guest": "Si", "share": 0.3, "nitrogen": 0}, "what": "one periodic stack of amorphous Zr₀.₇Si₀.₃O₂ and GaN(0001), with two interfaces", "formula": "Ga120Zr26H18N120O83Si11", "method": "Quenched from the melt with the learned potential PET-MAD, and partly relaxed in r²SCAN with the channel's inner planes held. The barriers use this stack's line-up, HSE06 edges for the channel, and dielectric-dependent PBE0 edges for the vibrating glass. The channel is two mirrored halves, whose backs are capped with hydrogen and face each other across a gap.", "check_against_measurements": {"summary": "Barriers for holes were compared with 18 photoemission values from three groups, mostly of simple oxides on GaN. A change of insulator within one group's values was 0.63 eV off, against 1.03 eV for predicting no change, but among the metal oxides alone it was hardly better than predicting no change. Barriers for electrons failed the same check (1.6 eV off, no better than no change), and oxynitrides, the interface's own dipole and the other properties are unchecked.", "properties": {"barrier for holes": {"bar": "missed, with an error in a change of 0.63 eV, where 0.5 was allowed and predicting no change gives 1.03", "least_change_taken_as_resolved": "0.65 eV"}}, "failed": {"barrier for electrons": "an error in a change of 1.63 eV, against a bar of 0.50 and 1.60 for predicting no change"}}, "known_limit": "Against 12 measured cases on GaN and SiC, ten of this method's conduction edges were within about 0.8 eV, as often high as low. MgO's was about 3 eV too low, and that of an oxide of Al and Ti 1.5 eV too high. So a change in the barrier for electrons between insulators was no better than predicting none.", "caveats": ["By our own rule, a cell is partly crystallised if its cations' strongest Bragg peak is over half a perfect crystal's. Glassy ones have 0.15 to 0.4 of it, and some lie between.", "The hybrid's gaps of these glasses can miss those of real films by about 2 eV either way. Silica's is 9.9 eV against a measured 8.9 (Afanas'ev and Stesmans, 2000), and MgO's barriers on GaN are 2.3 eV for holes and 0.1 for electrons, against a measured 1.2 and 2.8 (Supardan and colleagues, 2019)."], "against_photoemission": "This very pair wasn't compared. In the check's ZrO₂ on GaN, the insulator's conduction edge over the channel's valence edge is 0.32 eV below one group's measured value, and the barrier for holes is 0.75 eV above one group's measured value. This design may miss by another amount.", "quench_ps": 13.8, "partly_crystallised": false, "strongest_bragg_peak_of_the_cations": 0.29, "barriers_ev": {"electrons": 2.216, "holes": 0.854}, "r2scan_gap_at_one_k_point_ev": 2.312, "largest_force_left_ev_angstrom": 0.091, "structure_from_learned_potential": {"lattice_angstrom": [[9.567, 5.524, 0.0], [-9.567, 5.524, 0.0], [0.0, 0.0, 46.591]], "sites_fractional": [["Ga", 0.0001, 0.4999, 0.6021], ["Ga", 0.17, 0.8312, 0.5995], ["Ga", 0.0083, 0.0088, 0.6006], ["Ga", 0.1744, 0.3391, 0.5999], ["Ga", 0.337, 0.6654, 0.6002], ["Ga", 0.3357, 0.1676, 0.6002], ["Ga", 0.5028, 0.5023, 0.6046], ["Ga", 0.6762, 0.8398, 0.604], ["Ga", 0.502, 0.0053, 0.6019], ["Ga", 0.671, 0.336, 0.6047], ["Ga", 0.8358, 0.6739, 0.6041], ["Ga", 0.8377, 0.1708, 0.6033], ["N", 0.1681, 0.6624, 0.5876], ["N", 0.3351, 0.0008, 0.5875], ["N", 0.1723, 0.1711, 0.5865], ["N", 0.3406, 0.5026, 0.5871], ["N", 0.5068, 0.8387, 0.5894], ["N", 0.5049, 0.3351, 0.5898], ["N", 0.6696, 0.6709, 0.5898], ["N", 0.8387, 0.0052, 0.5889], ["N", 0.6696, 0.1695, 0.5889], ["N", 0.835, 0.5059, 0.5893], ["N", 0.0039, 0.8381, 0.5886], ["N", 0.0048, 0.3366, 0.5885], ["Ga", 0.1664, 0.6651, 0.5459], ["Ga", 0.334, 0.0003, 0.5458], ["Ga", 0.1672, 0.167, 0.5454], ["Ga", 0.3349, 0.5001, 0.546], ["Ga", 0.5017, 0.8345, 0.547], ["Ga", 0.5016, 0.3344, 0.5473], ["Ga", 0.6668, 0.6672, 0.5474], ["Ga", 0.8334, 0.0007, 0.5468], ["Ga", 0.6672, 0.1675, 0.547], ["Ga", 0.833, 0.5008, 0.5472], ["Ga", 0.9996, 0.8335, 0.5465], ["Ga", 0.0004, 0.3336, 0.5465], ["N", 0.0, 0.5, 0.5327], ["N", 0.1667, 0.8333, 0.5327], ["N", 0.0, 0.0, 0.5327], ["N", 0.1667, 0.3333, 0.5327], ["N", 0.3333, 0.6667, 0.5327], ["N", 0.3333, 0.1667, 0.5327], ["N", 0.5, 0.5, 0.5327], ["N", 0.6667, 0.8333, 0.5327], ["N", 0.5, 0.0, 0.5327], ["N", 0.6667, 0.3333, 0.5327], ["N", 0.8333, 0.6667, 0.5327], ["N", 0.8333, 0.1667, 0.5327], ["Ga", 0.0, 0.5, 0.4907], ["Ga", 0.1667, 0.8333, 0.4907], ["Ga", 0.0, 0.0, 0.4907], ["Ga", 0.1667, 0.3333, 0.4907], ["Ga", 0.3333, 0.6667, 0.4907], ["Ga", 0.3333, 0.1667, 0.4907], ["Ga", 0.5, 0.5, 0.4907], ["Ga", 0.6667, 0.8333, 0.4907], ["Ga", 0.5, 0.0, 0.4907], ["Ga", 0.6667, 0.3333, 0.4907], ["Ga", 0.8333, 0.6667, 0.4907], ["Ga", 0.8333, 0.1667, 0.4907], ["N", 0.1667, 0.6667, 0.477], ["N", 0.3333, 1.0, 0.477], ["N", 0.1667, 0.1667, 0.477], ["N", 0.3333, 0.5, 0.477], ["N", 0.5, 0.8333, 0.477], ["N", 0.5, 0.3333, 0.477], ["N", 0.6667, 0.6667, 0.477], ["N", 0.8333, 1.0, 0.477], ["N", 0.6667, 0.1667, 0.477], ["N", 0.8333, 0.5, 0.477], ["N", 0.0, 0.8333, 0.477], ["N", 1.0, 0.3333, 0.477], ["Ga", 0.1667, 0.6667, 0.435], ["Ga", 0.3333, 1.0, 0.435], ["Ga", 0.1667, 0.1667, 0.435], ["Ga", 0.3333, 0.5, 0.435], ["Ga", 0.5, 0.8333, 0.435], ["Ga", 0.5, 0.3333, 0.435], ["Ga", 0.6667, 0.6667, 0.435], ["Ga", 0.8333, 1.0, 0.435], ["Ga", 0.6667, 0.1667, 0.435], ["Ga", 0.8333, 0.5, 0.435], ["Ga", 0.0, 0.8333, 0.435], ["Ga", 1.0, 0.3333, 0.435], ["N", 0.0, 0.5, 0.4212], ["N", 0.1667, 0.8333, 0.4212], ["N", 0.0, 0.0, 0.4212], ["N", 0.1667, 0.3333, 0.4212], ["N", 0.3333, 0.6667, 0.4212], ["N", 0.3333, 0.1667, 0.4212], ["N", 0.5, 0.5, 0.4212], ["N", 0.6667, 0.8333, 0.4212], ["N", 0.5, 0.0, 0.4212], ["N", 0.6667, 0.3333, 0.4212], ["N", 0.8333, 0.6667, 0.4212], ["N", 0.8333, 0.1667, 0.4212], ["Ga", 0.0, 0.5, 0.3792], ["Ga", 0.1667, 0.8333, 0.3792], ["Ga", 0.0, 0.0, 0.3792], ["Ga", 0.1667, 0.3333, 0.3792], ["Ga", 0.3333, 0.6667, 0.3792], ["Ga", 0.3333, 0.1667, 0.3792], ["Ga", 0.5, 0.5, 0.3792], ["Ga", 0.6667, 0.8333, 0.3792], ["Ga", 0.5, 0.0, 0.3792], ["Ga", 0.6667, 0.3333, 0.3792], ["Ga", 0.8333, 0.6667, 0.3792], ["Ga", 0.8333, 0.1667, 0.3792], ["N", 0.1667, 0.6667, 0.3655], ["N", 0.3333, 1.0, 0.3655], ["N", 0.1667, 0.1667, 0.3655], ["N", 0.3333, 0.5, 0.3655], ["N", 0.5, 0.8333, 0.3655], ["N", 0.5, 0.3333, 0.3655], ["N", 0.6667, 0.6667, 0.3655], ["N", 0.8333, 1.0, 0.3655], ["N", 0.6667, 0.1667, 0.3655], ["N", 0.8333, 0.5, 0.3655], ["N", 0.0, 0.8333, 0.3655], ["N", 1.0, 0.3333, 0.3655], ["H", 0.3333, 1.0, 0.3436], ["H", 0.1667, 0.1667, 0.3436], ["H", 0.3333, 0.5, 0.3436], ["H", 0.5, 0.8333, 0.3436], ["H", 0.6667, 0.6667, 0.3436], ["H", 0.6667, 0.1667, 0.3436], ["H", 0.8333, 0.5, 0.3436], ["H", 0.0, 0.8333, 0.3436], ["H", 1.0, 0.3333, 0.3436], ["Ga", 0.9944, 0.4951, 0.0005], ["Ga", 0.1659, 0.832, 0.0021], ["Ga", 0.0014, 0.0008, 0.9979], ["Ga", 0.1633, 0.3338, 0.9988], ["Ga", 0.3284, 0.6639, 0.9991], ["Ga", 0.3327, 0.1623, 0.002], ["Ga", 0.4989, 0.4966, 0.0027], ["Ga", 0.6605, 0.8296, 0.0017], ["Ga", 0.4983, 0.9936, 0.9999], ["Ga", 0.6625, 0.3298, 0.0009], ["Ga", 0.8312, 0.6667, 0.0014], ["Ga", 0.83, 0.1663, 0.9989], ["N", 0.1611, 0.6616, 0.0137], ["N", 0.3333, 0.9964, 0.015], ["N", 0.1663, 0.1679, 0.0131], ["N", 0.3314, 0.4979, 0.0131], ["N", 0.4945, 0.8271, 0.0146], ["N", 0.4987, 0.3309, 0.0149], ["N", 0.6654, 0.6651, 0.015], ["N", 0.8313, 0.9987, 0.0119], ["N", 0.6626, 0.1624, 0.0138], ["N", 0.8302, 0.4997, 0.0138], ["N", 0.9974, 0.8336, 0.0136], ["N", 0.9971, 0.3307, 0.014], ["Ga", 0.1662, 0.6657, 0.0557], ["Ga", 0.3341, 0.9996, 0.0563], ["Ga", 0.1664, 0.1671, 0.0553], ["Ga", 0.3325, 0.4998, 0.0554], ["Ga", 0.4989, 0.8325, 0.056], ["Ga", 0.5002, 0.3329, 0.0564], ["Ga", 0.6669, 0.6667, 0.0565], ["Ga", 0.8337, 0.0005, 0.0549], ["Ga", 0.6662, 0.1657, 0.0556], ["Ga", 0.8332, 0.5, 0.0559], ["Ga", 0.9997, 0.8341, 0.0557], ["Ga", 0.9996, 0.3328, 0.0556], ["N", 0.0, 0.5, 0.0695], ["N", 0.1667, 0.8333, 0.0695], ["N", 0.0, 0.0, 0.0695], ["N", 0.1667, 0.3333, 0.0695], ["N", 0.3333, 0.6667, 0.0695], ["N", 0.3333, 0.1667, 0.0695], ["N", 0.5, 0.5, 0.0695], ["N", 0.6667, 0.8333, 0.0695], ["N", 0.5, 0.0, 0.0695], ["N", 0.6667, 0.3333, 0.0695], ["N", 0.8333, 0.6667, 0.0695], ["N", 0.8333, 0.1667, 0.0695], ["Ga", 0.0, 0.5, 0.1115], ["Ga", 0.1667, 0.8333, 0.1115], ["Ga", 0.0, 0.0, 0.1115], ["Ga", 0.1667, 0.3333, 0.1115], ["Ga", 0.3333, 0.6667, 0.1115], ["Ga", 0.3333, 0.1667, 0.1115], ["Ga", 0.5, 0.5, 0.1115], ["Ga", 0.6667, 0.8333, 0.1115], ["Ga", 0.5, 0.0, 0.1115], ["Ga", 0.6667, 0.3333, 0.1115], ["Ga", 0.8333, 0.6667, 0.1115], ["Ga", 0.8333, 0.1667, 0.1115], ["N", 0.1667, 0.6667, 0.1252], ["N", 0.3333, 1.0, 0.1252], ["N", 0.1667, 0.1667, 0.1252], ["N", 0.3333, 0.5, 0.1252], ["N", 0.5, 0.8333, 0.1252], ["N", 0.5, 0.3333, 0.1252], ["N", 0.6667, 0.6667, 0.1252], ["N", 0.8333, 1.0, 0.1252], ["N", 0.6667, 0.1667, 0.1252], ["N", 0.8333, 0.5, 0.1252], ["N", 0.0, 0.8333, 0.1252], ["N", 1.0, 0.3333, 0.1252], ["Ga", 0.1667, 0.6667, 0.1672], ["Ga", 0.3333, 1.0, 0.1672], ["Ga", 0.1667, 0.1667, 0.1672], ["Ga", 0.3333, 0.5, 0.1672], ["Ga", 0.5, 0.8333, 0.1672], ["Ga", 0.5, 0.3333, 0.1672], ["Ga", 0.6667, 0.6667, 0.1672], ["Ga", 0.8333, 1.0, 0.1672], ["Ga", 0.6667, 0.1667, 0.1672], ["Ga", 0.8333, 0.5, 0.1672], ["Ga", 0.0, 0.8333, 0.1672], ["Ga", 1.0, 0.3333, 0.1672], ["N", 0.0, 0.5, 0.181], ["N", 0.1667, 0.8333, 0.181], ["N", 0.0, 0.0, 0.181], ["N", 0.1667, 0.3333, 0.181], ["N", 0.3333, 0.6667, 0.181], ["N", 0.3333, 0.1667, 0.181], ["N", 0.5, 0.5, 0.181], ["N", 0.6667, 0.8333, 0.181], ["N", 0.5, 0.0, 0.181], ["N", 0.6667, 0.3333, 0.181], ["N", 0.8333, 0.6667, 0.181], ["N", 0.8333, 0.1667, 0.181], ["Ga", 0.0, 0.5, 0.223], ["Ga", 0.1667, 0.8333, 0.223], ["Ga", 0.0, 0.0, 0.223], ["Ga", 0.1667, 0.3333, 0.223], ["Ga", 0.3333, 0.6667, 0.223], ["Ga", 0.3333, 0.1667, 0.223], ["Ga", 0.5, 0.5, 0.223], ["Ga", 0.6667, 0.8333, 0.223], ["Ga", 0.5, 0.0, 0.223], ["Ga", 0.6667, 0.3333, 0.223], ["Ga", 0.8333, 0.6667, 0.223], ["Ga", 0.8333, 0.1667, 0.223], ["N", 0.1667, 0.6667, 0.2367], ["N", 0.3333, 1.0, 0.2367], ["N", 0.1667, 0.1667, 0.2367], ["N", 0.3333, 0.5, 0.2367], ["N", 0.5, 0.8333, 0.2367], ["N", 0.5, 0.3333, 0.2367], ["N", 0.6667, 0.6667, 0.2367], ["N", 0.8333, 1.0, 0.2367], ["N", 0.6667, 0.1667, 0.2367], ["N", 0.8333, 0.5, 0.2367], ["N", 0.0, 0.8333, 0.2367], ["N", 1.0, 0.3333, 0.2367], ["H", 0.3333, 1.0, 0.2586], ["H", 0.1667, 0.1667, 0.2586], ["H", 0.3333, 0.5, 0.2586], ["H", 0.5, 0.8333, 0.2586], ["H", 0.6667, 0.6667, 0.2586], ["H", 0.6667, 0.1667, 0.2586], ["H", 0.8333, 0.5, 0.2586], ["H", 0.0, 0.8333, 0.2586], ["H", 1.0, 0.3333, 0.2586], ["O", 0.2324, 0.2376, 0.6851], ["Zr", 0.2459, 0.6489, 0.7108], ["O", 0.101, 0.2976, 0.8068], ["O", 0.2917, 0.5984, 0.7951], ["O", 0.7689, 0.1684, 0.7369], ["O", 0.8663, 0.3326, 0.8542], ["O", 0.5286, 0.2794, 0.8495], ["O", 0.6988, 0.3318, 0.6435], ["O", 0.6172, 0.6008, 0.7627], ["O", 0.8613, 0.7143, 0.6435], ["O", 0.9532, 0.0674, 0.6949], ["O", 0.1208, 0.9055, 0.8565], ["O", 0.4931, 0.9059, 0.7981], ["Zr", 0.9409, 0.5238, 0.8347], ["O", 0.0241, 0.0213, 0.959], ["Zr", 0.0852, 0.1769, 0.9305], ["O", 0.1976, 0.0904, 0.739], ["O", 0.6957, 0.8696, 0.6446], ["Zr", 0.4522, 0.4015, 0.7549], ["O", 0.3829, 0.0863, 0.7016], ["O", 0.8368, 0.5949, 0.8049], ["Zr", 0.466, 0.3172, 0.9323], ["O", 0.6944, 0.9055, 0.7418], ["O", 0.8124, 0.3364, 0.9137], ["Zr", 0.3849, 0.4765, 0.676], ["Zr", 0.6029, 0.7147, 0.7273], ["Zr", 0.0121, 0.6858, 0.6637], ["O", 0.143, 0.6148, 0.7513], ["O", 0.3449, 0.8301, 0.686], ["O", 0.3229, 0.5863, 0.9083], ["O", 0.1173, 0.6445, 0.8538], ["Zr", 0.0187, 0.7679, 0.9312], ["Si", 0.7989, 0.0578, 0.7545], ["O", 0.4707, 0.9892, 0.6418], ["Si", 0.3489, 0.0928, 0.7346], ["O", 0.7644, 0.0614, 0.7885], ["O", 0.4998, 0.4079, 0.8007], ["Zr", 0.9588, 0.6069, 0.7665], ["O", 0.9376, 0.0503, 0.8998], ["Si", 0.1823, 0.1844, 0.6523], ["O", 0.2792, 0.2574, 0.9174], ["Zr", 0.226, 0.8208, 0.8753], ["O", 0.025, 0.3479, 0.7334], ["Si", 0.6575, 0.6572, 0.9501], ["O", 0.2895, 0.2758, 0.8381], ["O", 0.1158, 0.0581, 0.8056], ["Zr", 0.1179, 0.9363, 0.7734], ["Zr", 0.6993, 0.6207, 0.8797], ["O", 0.616, 0.4341, 0.9036], ["Zr", 0.9636, 0.9238, 0.8672], ["O", 0.984, 0.4712, 0.796], ["Zr", 0.1512, 0.5129, 0.9304], ["O", 0.547, 0.5262, 0.8466], ["O", 0.4693, 0.2352, 0.7488], ["Zr", 0.138, 0.4378, 0.7766], ["O", 0.8476, 0.3327, 0.6901], ["O", 0.7627, 0.7608, 0.7008], ["O", 0.8877, 0.769, 0.8996], ["O", 0.9622, 0.4715, 0.9602], ["Si", 0.8144, 0.3289, 0.948], ["O", 0.9701, 0.4882, 0.6429], ["O", 0.4889, 0.1667, 0.9129], ["O", 0.2129, 0.3316, 0.6384], ["Zr", 0.0952, 0.2022, 0.7224], ["Zr", 0.4693, 0.7599, 0.926], ["O", 0.486, 0.6935, 0.6901], ["Si", 0.5771, 0.9571, 0.8677], ["O", 0.1684, 0.8463, 0.9629], ["O", 0.5817, 0.8485, 0.8902], ["O", 0.0312, 0.0567, 0.6403], ["O", 0.1421, 0.7807, 0.7913], ["O", 0.792, 0.5146, 0.8642], ["Zr", 0.324, 0.7752, 0.7765], ["O", 0.0631, 0.6417, 0.6997], ["O", 0.1446, 0.3441, 0.9592], ["Zr", 0.495, 0.824, 0.6589], ["O", 0.0127, 0.1281, 0.8496], ["Zr", 0.355, 0.9946, 0.9376], ["O", 0.0829, 0.6479, 0.9139], ["O", 0.8526, 0.2065, 0.6418], ["O", 0.6155, 0.6612, 0.9174], ["O", 0.7972, 0.7685, 0.8473], ["Zr", 0.6705, 0.3045, 0.8804], ["Si", 0.1327, 0.1912, 0.8234], ["O", 0.0819, 0.8925, 0.678], ["O", 0.4217, 0.9235, 0.8591], ["O", 0.9508, 0.7822, 0.7575], ["Si", 0.837, 0.332, 0.6555], ["O", 0.3577, 0.848, 0.9121], ["Si", 0.8694, 0.3259, 0.7247], ["O", 0.363, 0.6577, 0.6391], ["O", 0.4833, 0.9542, 0.9612], ["O", 0.4067, 0.7224, 0.7415], ["O", 0.6537, 0.7919, 0.8024], ["O", 0.3029, 0.6458, 0.96], ["Zr", 0.67, 0.6265, 0.807], ["O", 0.4812, 0.482, 0.7144], ["O", 0.6792, 0.3353, 0.9611], ["O", 0.538, 0.5015, 0.9626], ["Zr", 0.903, 0.1996, 0.8774], ["O", 0.2181, 0.4801, 0.6921], ["O", 0.2554, 0.3605, 0.754], ["Zr", 0.2993, 0.9735, 0.6674], ["O", 0.8249, 0.1956, 0.96], ["O", 0.6804, 0.1127, 0.8824], ["Si", 0.4576, 0.36, 0.8344], ["O", 0.6774, 0.9748, 0.8404], ["O", 0.6234, 0.7761, 0.9628], ["Si", 0.6449, 0.9324, 0.8065], ["O", 0.3093, 0.9549, 0.7542], ["O", 0.1775, 0.7991, 0.6383], ["O", 0.0484, 0.3237, 0.9059], ["O", 0.3693, 0.162, 0.9635], ["O", 0.2945, 0.1346, 0.6404], ["O", 0.9597, 0.0916, 0.7536], ["O", 0.8143, 0.6854, 0.9597], ["Zr", 0.8828, 0.8949, 0.6723], ["O", 0.8461, 0.4421, 0.7409], ["O", 0.5047, 0.4964, 0.6433], ["O", 0.1727, 0.9291, 0.9108]]}, "structure_after_r2scan": {"lattice_angstrom": [[9.567, 5.524, 0.0], [-9.567, 5.524, 0.0], [0.0, 0.0, 46.591]], "sites_fractional": [["Ga", 0.9992, 0.4996, 0.6021], ["Ga", 0.1686, 0.8305, 0.5996], ["Ga", 0.0071, 0.0078, 0.6005], ["Ga", 0.1737, 0.3383, 0.6001], ["Ga", 0.336, 0.6652, 0.6002], ["Ga", 0.3345, 0.1662, 0.6002], ["Ga", 0.5019, 0.5016, 0.6045], ["Ga", 0.6748, 0.8394, 0.604], ["Ga", 0.5009, 0.0039, 0.6021], ["Ga", 0.67, 0.3355, 0.6044], ["Ga", 0.8346, 0.6733, 0.6041], ["Ga", 0.8368, 0.1705, 0.6032], ["N", 0.167, 0.6622, 0.5875], ["N", 0.3342, 0.9997, 0.5875], ["N", 0.1716, 0.1705, 0.5864], ["N", 0.3396, 0.5019, 0.5872], ["N", 0.506, 0.838, 0.5891], ["N", 0.5036, 0.3342, 0.5898], ["N", 0.6686, 0.6704, 0.5897], ["N", 0.8379, 0.005, 0.5889], ["N", 0.6685, 0.1686, 0.5888], ["N", 0.8343, 0.5056, 0.5892], ["N", 0.0031, 0.8375, 0.5885], ["N", 0.0043, 0.3364, 0.5885], ["Ga", 0.1663, 0.665, 0.546], ["Ga", 0.3339, 0.0002, 0.5459], ["Ga", 0.1672, 0.1671, 0.5455], ["Ga", 0.3348, 0.5001, 0.5461], ["Ga", 0.5017, 0.8346, 0.547], ["Ga", 0.5014, 0.3343, 0.5473], ["Ga", 0.6668, 0.6671, 0.5475], ["Ga", 0.8332, 0.0007, 0.5468], ["Ga", 0.6669, 0.1673, 0.5471], ["Ga", 0.833, 0.5009, 0.5472], ["Ga", 0.9995, 0.8334, 0.5465], ["Ga", 0.0004, 0.3337, 0.5466], ["N", 0.0, 0.5, 0.5327], ["N", 0.1667, 0.8333, 0.5327], ["N", 0.0, 0.0, 0.5327], ["N", 0.1667, 0.3333, 0.5327], ["N", 0.3333, 0.6667, 0.5327], ["N", 0.3333, 0.1667, 0.5327], ["N", 0.5, 0.5, 0.5327], ["N", 0.6667, 0.8333, 0.5327], ["N", 0.5, 0.0, 0.5327], ["N", 0.6667, 0.3333, 0.5327], ["N", 0.8333, 0.6667, 0.5327], ["N", 0.8333, 0.1667, 0.5327], ["Ga", 0.0, 0.5, 0.4907], ["Ga", 0.1667, 0.8333, 0.4907], ["Ga", 0.0, 0.0, 0.4907], ["Ga", 0.1667, 0.3333, 0.4907], ["Ga", 0.3333, 0.6667, 0.4907], ["Ga", 0.3333, 0.1667, 0.4907], ["Ga", 0.5, 0.5, 0.4907], ["Ga", 0.6667, 0.8333, 0.4907], ["Ga", 0.5, 0.0, 0.4907], ["Ga", 0.6667, 0.3333, 0.4907], ["Ga", 0.8333, 0.6667, 0.4907], ["Ga", 0.8333, 0.1667, 0.4907], ["N", 0.1667, 0.6667, 0.477], ["N", 0.3333, 1.0, 0.477], ["N", 0.1667, 0.1667, 0.477], ["N", 0.3333, 0.5, 0.477], ["N", 0.5, 0.8333, 0.477], ["N", 0.5, 0.3333, 0.477], ["N", 0.6667, 0.6667, 0.477], ["N", 0.8333, 1.0, 0.477], ["N", 0.6667, 0.1667, 0.477], ["N", 0.8333, 0.5, 0.477], ["N", 0.0, 0.8333, 0.477], ["N", 1.0, 0.3333, 0.477], ["Ga", 0.1667, 0.6667, 0.435], ["Ga", 0.3333, 1.0, 0.435], ["Ga", 0.1667, 0.1667, 0.435], ["Ga", 0.3333, 0.5, 0.435], ["Ga", 0.5, 0.8333, 0.435], ["Ga", 0.5, 0.3333, 0.435], ["Ga", 0.6667, 0.6667, 0.435], ["Ga", 0.8333, 1.0, 0.435], ["Ga", 0.6667, 0.1667, 0.435], ["Ga", 0.8333, 0.5, 0.435], ["Ga", 0.0, 0.8333, 0.435], ["Ga", 1.0, 0.3333, 0.435], ["N", 0.0, 0.5, 0.4212], ["N", 0.1667, 0.8333, 0.4212], ["N", 0.0, 0.0, 0.4212], ["N", 0.1667, 0.3333, 0.4212], ["N", 0.3333, 0.6667, 0.4212], ["N", 0.3333, 0.1667, 0.4212], ["N", 0.5, 0.5, 0.4212], ["N", 0.6667, 0.8333, 0.4212], ["N", 0.5, 0.0, 0.4212], ["N", 0.6667, 0.3333, 0.4212], ["N", 0.8333, 0.6667, 0.4212], ["N", 0.8333, 0.1667, 0.4212], ["Ga", 0.0, 0.5, 0.3792], ["Ga", 0.1667, 0.8333, 0.3792], ["Ga", 0.0, 0.0, 0.3792], ["Ga", 0.1667, 0.3333, 0.3792], ["Ga", 0.3333, 0.6667, 0.3792], ["Ga", 0.3333, 0.1667, 0.3792], ["Ga", 0.5, 0.5, 0.3792], ["Ga", 0.6667, 0.8333, 0.3792], ["Ga", 0.5, 0.0, 0.3792], ["Ga", 0.6667, 0.3333, 0.3792], ["Ga", 0.8333, 0.6667, 0.3792], ["Ga", 0.8333, 0.1667, 0.3792], ["N", 0.1667, 0.6667, 0.3655], ["N", 0.3333, 1.0, 0.3655], ["N", 0.1667, 0.1667, 0.3655], ["N", 0.3333, 0.5, 0.3655], ["N", 0.5, 0.8333, 0.3655], ["N", 0.5, 0.3333, 0.3655], ["N", 0.6667, 0.6667, 0.3655], ["N", 0.8333, 1.0, 0.3655], ["N", 0.6667, 0.1667, 0.3655], ["N", 0.8333, 0.5, 0.3655], ["N", 0.0, 0.8333, 0.3655], ["N", 1.0, 0.3333, 0.3655], ["H", 0.3333, 1.0, 0.3436], ["H", 0.1667, 0.1667, 0.3436], ["H", 0.3333, 0.5, 0.3436], ["H", 0.5, 0.8333, 0.3436], ["H", 0.6667, 0.6667, 0.3436], ["H", 0.6667, 0.1667, 0.3436], ["H", 0.8333, 0.5, 0.3436], ["H", 0.0, 0.8333, 0.3436], ["H", 1.0, 0.3333, 0.3436], ["Ga", 0.9944, 0.4962, 0.0001], ["Ga", 0.1646, 0.8318, 0.0017], ["Ga", 0.0004, 0.0016, 0.9982], ["Ga", 0.1623, 0.3336, 0.9983], ["Ga", 0.3281, 0.6641, 0.9986], ["Ga", 0.3321, 0.1621, 0.0018], ["Ga", 0.4982, 0.4967, 0.0023], ["Ga", 0.66, 0.8298, 0.0014], ["Ga", 0.4971, 0.9933, 0.9996], ["Ga", 0.6617, 0.3301, 0.0007], ["Ga", 0.8309, 0.6669, 0.0011], ["Ga", 0.8292, 0.1675, 0.9987], ["N", 0.1612, 0.662, 0.0136], ["N", 0.3322, 0.9958, 0.0148], ["N", 0.1664, 0.1686, 0.0131], ["N", 0.3309, 0.498, 0.0129], ["N", 0.4941, 0.827, 0.0144], ["N", 0.4981, 0.3312, 0.0148], ["N", 0.6652, 0.6652, 0.0149], ["N", 0.8301, 0.9995, 0.0119], ["N", 0.6615, 0.1626, 0.0137], ["N", 0.8299, 0.5, 0.0138], ["N", 0.9966, 0.834, 0.0136], ["N", 0.9968, 0.3316, 0.0138], ["Ga", 0.1661, 0.6657, 0.0555], ["Ga", 0.3339, 0.9995, 0.0561], ["Ga", 0.1665, 0.1675, 0.0552], ["Ga", 0.3322, 0.4997, 0.0552], ["Ga", 0.4987, 0.8325, 0.0558], ["Ga", 0.5001, 0.3329, 0.0563], ["Ga", 0.6668, 0.6667, 0.0564], ["Ga", 0.8334, 0.0007, 0.0548], ["Ga", 0.6659, 0.1656, 0.0554], ["Ga", 0.8333, 0.5002, 0.0558], ["Ga", 0.9996, 0.834, 0.0556], ["Ga", 0.9997, 0.333, 0.0554], ["N", 0.0, 0.5, 0.0695], ["N", 0.1667, 0.8333, 0.0695], ["N", 0.0, 0.0, 0.0695], ["N", 0.1667, 0.3333, 0.0695], ["N", 0.3333, 0.6667, 0.0695], ["N", 0.3333, 0.1667, 0.0695], ["N", 0.5, 0.5, 0.0695], ["N", 0.6667, 0.8333, 0.0695], ["N", 0.5, 0.0, 0.0695], ["N", 0.6667, 0.3333, 0.0695], ["N", 0.8333, 0.6667, 0.0695], ["N", 0.8333, 0.1667, 0.0695], ["Ga", 0.0, 0.5, 0.1115], ["Ga", 0.1667, 0.8333, 0.1115], ["Ga", 0.0, 0.0, 0.1115], ["Ga", 0.1667, 0.3333, 0.1115], ["Ga", 0.3333, 0.6667, 0.1115], ["Ga", 0.3333, 0.1667, 0.1115], ["Ga", 0.5, 0.5, 0.1115], ["Ga", 0.6667, 0.8333, 0.1115], ["Ga", 0.5, 0.0, 0.1115], ["Ga", 0.6667, 0.3333, 0.1115], ["Ga", 0.8333, 0.6667, 0.1115], ["Ga", 0.8333, 0.1667, 0.1115], ["N", 0.1667, 0.6667, 0.1252], ["N", 0.3333, 1.0, 0.1252], ["N", 0.1667, 0.1667, 0.1252], ["N", 0.3333, 0.5, 0.1252], ["N", 0.5, 0.8333, 0.1252], ["N", 0.5, 0.3333, 0.1252], ["N", 0.6667, 0.6667, 0.1252], ["N", 0.8333, 1.0, 0.1252], ["N", 0.6667, 0.1667, 0.1252], ["N", 0.8333, 0.5, 0.1252], ["N", 0.0, 0.8333, 0.1252], ["N", 1.0, 0.3333, 0.1252], ["Ga", 0.1667, 0.6667, 0.1672], ["Ga", 0.3333, 1.0, 0.1672], ["Ga", 0.1667, 0.1667, 0.1672], ["Ga", 0.3333, 0.5, 0.1672], ["Ga", 0.5, 0.8333, 0.1672], ["Ga", 0.5, 0.3333, 0.1672], ["Ga", 0.6667, 0.6667, 0.1672], ["Ga", 0.8333, 1.0, 0.1672], ["Ga", 0.6667, 0.1667, 0.1672], ["Ga", 0.8333, 0.5, 0.1672], ["Ga", 0.0, 0.8333, 0.1672], ["Ga", 1.0, 0.3333, 0.1672], ["N", 0.0, 0.5, 0.181], ["N", 0.1667, 0.8333, 0.181], ["N", 0.0, 0.0, 0.181], ["N", 0.1667, 0.3333, 0.181], ["N", 0.3333, 0.6667, 0.181], ["N", 0.3333, 0.1667, 0.181], ["N", 0.5, 0.5, 0.181], ["N", 0.6667, 0.8333, 0.181], ["N", 0.5, 0.0, 0.181], ["N", 0.6667, 0.3333, 0.181], ["N", 0.8333, 0.6667, 0.181], ["N", 0.8333, 0.1667, 0.181], ["Ga", 0.0, 0.5, 0.223], ["Ga", 0.1667, 0.8333, 0.223], ["Ga", 0.0, 0.0, 0.223], ["Ga", 0.1667, 0.3333, 0.223], ["Ga", 0.3333, 0.6667, 0.223], ["Ga", 0.3333, 0.1667, 0.223], ["Ga", 0.5, 0.5, 0.223], ["Ga", 0.6667, 0.8333, 0.223], ["Ga", 0.5, 0.0, 0.223], ["Ga", 0.6667, 0.3333, 0.223], ["Ga", 0.8333, 0.6667, 0.223], ["Ga", 0.8333, 0.1667, 0.223], ["N", 0.1667, 0.6667, 0.2367], ["N", 0.3333, 1.0, 0.2367], ["N", 0.1667, 0.1667, 0.2367], ["N", 0.3333, 0.5, 0.2367], ["N", 0.5, 0.8333, 0.2367], ["N", 0.5, 0.3333, 0.2367], ["N", 0.6667, 0.6667, 0.2367], ["N", 0.8333, 1.0, 0.2367], ["N", 0.6667, 0.1667, 0.2367], ["N", 0.8333, 0.5, 0.2367], ["N", 0.0, 0.8333, 0.2367], ["N", 1.0, 0.3333, 0.2367], ["H", 0.3333, 1.0, 0.2586], ["H", 0.1667, 0.1667, 0.2586], ["H", 0.3333, 0.5, 0.2586], ["H", 0.5, 0.8333, 0.2586], ["H", 0.6667, 0.6667, 0.2586], ["H", 0.6667, 0.1667, 0.2586], ["H", 0.8333, 0.5, 0.2586], ["H", 0.0, 0.8333, 0.2586], ["H", 1.0, 0.3333, 0.2586], ["O", 0.2342, 0.2328, 0.6848], ["Zr", 0.2424, 0.6405, 0.7106], ["O", 0.1046, 0.3001, 0.8071], ["O", 0.2893, 0.6026, 0.7948], ["O", 0.7655, 0.17, 0.7367], ["O", 0.8666, 0.3298, 0.8538], ["O", 0.5291, 0.2754, 0.8488], ["O", 0.6957, 0.3311, 0.6432], ["O", 0.6113, 0.6013, 0.763], ["O", 0.8587, 0.715, 0.6433], ["O", 0.9557, 0.074, 0.6939], ["O", 0.1216, 0.9041, 0.8564], ["O", 0.4949, 0.9069, 0.7971], ["Zr", 0.9373, 0.5204, 0.8342], ["O", 0.0221, 0.0251, 0.9596], ["Zr", 0.0823, 0.1736, 0.9302], ["O", 0.2006, 0.0973, 0.7381], ["O", 0.6925, 0.8688, 0.6444], ["Zr", 0.4501, 0.4, 0.755], ["O", 0.3851, 0.0865, 0.701], ["O", 0.8341, 0.5943, 0.8041], ["Zr", 0.4656, 0.3138, 0.9322], ["O", 0.6944, 0.9083, 0.7416], ["O", 0.811, 0.3414, 0.9137], ["Zr", 0.3861, 0.4708, 0.6766], ["Zr", 0.5973, 0.7155, 0.728], ["Zr", 0.0073, 0.6842, 0.6639], ["O", 0.1429, 0.6169, 0.7509], ["O", 0.339, 0.8246, 0.686], ["O", 0.3255, 0.5845, 0.9081], ["O", 0.1156, 0.6442, 0.8522], ["Zr", 0.0163, 0.7551, 0.9306], ["Si", 0.7992, 0.0612, 0.754], ["O", 0.4667, 0.9835, 0.6417], ["Si", 0.3497, 0.0953, 0.7339], ["O", 0.7669, 0.0644, 0.7881], ["O", 0.4994, 0.4053, 0.8005], ["Zr", 0.9572, 0.6087, 0.766], ["O", 0.9373, 0.0471, 0.8994], ["Si", 0.1803, 0.1805, 0.6523], ["O", 0.2772, 0.2515, 0.9178], ["Zr", 0.2256, 0.8169, 0.8746], ["O", 0.0216, 0.3523, 0.7332], ["Si", 0.6578, 0.6561, 0.95], ["O", 0.29, 0.2734, 0.8381], ["O", 0.1173, 0.0603, 0.8043], ["Zr", 0.1158, 0.9384, 0.772], ["Zr", 0.6977, 0.6171, 0.8796], ["O", 0.6108, 0.4299, 0.9028], ["Zr", 0.9629, 0.9198, 0.8671], ["O", 0.9817, 0.4712, 0.7954], ["Zr", 0.1532, 0.509, 0.9297], ["O", 0.5461, 0.5228, 0.8464], ["O", 0.471, 0.2361, 0.7484], ["Zr", 0.1371, 0.4393, 0.7769], ["O", 0.8433, 0.3323, 0.6899], ["O", 0.7545, 0.7643, 0.7002], ["O", 0.8885, 0.7622, 0.8992], ["O", 0.9621, 0.4768, 0.9597], ["Si", 0.814, 0.3328, 0.9478], ["O", 0.9668, 0.4881, 0.6427], ["O", 0.4864, 0.1628, 0.9128], ["O", 0.2108, 0.3281, 0.6385], ["Zr", 0.0977, 0.2119, 0.7214], ["Zr", 0.4705, 0.7599, 0.9259], ["O", 0.4768, 0.6857, 0.6902], ["Si", 0.5774, 0.9563, 0.8676], ["O", 0.1636, 0.8403, 0.9626], ["O", 0.5815, 0.846, 0.8897], ["O", 0.0289, 0.0537, 0.64], ["O", 0.1395, 0.7837, 0.7901], ["O", 0.789, 0.51, 0.8638], ["Zr", 0.3225, 0.7787, 0.776], ["O", 0.0616, 0.6329, 0.6987], ["O", 0.143, 0.3432, 0.9588], ["Zr", 0.4931, 0.8214, 0.6595], ["O", 0.0131, 0.1239, 0.849], ["Zr", 0.3512, 0.9905, 0.9373], ["O", 0.0877, 0.6436, 0.9122], ["O", 0.8499, 0.2067, 0.6416], ["O", 0.6178, 0.6611, 0.9172], ["O", 0.7956, 0.7648, 0.8474], ["Zr", 0.6688, 0.3013, 0.8801], ["Si", 0.1339, 0.1905, 0.8231], ["O", 0.0786, 0.8893, 0.6785], ["O", 0.4221, 0.9217, 0.8587], ["O", 0.9501, 0.7825, 0.7556], ["Si", 0.8339, 0.3319, 0.6553], ["O", 0.3591, 0.847, 0.9118], ["Si", 0.8658, 0.3281, 0.7246], ["O", 0.3607, 0.6591, 0.6389], ["O", 0.4808, 0.9515, 0.961], ["O", 0.4052, 0.7227, 0.741], ["O", 0.6589, 0.796, 0.8022], ["O", 0.3032, 0.6453, 0.9596], ["Zr", 0.6686, 0.6265, 0.807], ["O", 0.4832, 0.48, 0.7146], ["O", 0.678, 0.3378, 0.961], ["O", 0.5367, 0.5006, 0.9622], ["Zr", 0.9025, 0.1958, 0.8763], ["O", 0.2152, 0.4658, 0.6934], ["O", 0.2549, 0.3656, 0.7534], ["Zr", 0.2967, 0.9691, 0.6677], ["O", 0.8246, 0.1999, 0.9599], ["O", 0.6808, 0.1114, 0.8826], ["Si", 0.4578, 0.3569, 0.8341], ["O", 0.6784, 0.9782, 0.8401], ["O", 0.6243, 0.7757, 0.9626], ["Si", 0.6468, 0.9348, 0.8061], ["O", 0.306, 0.9551, 0.7529], ["O", 0.1718, 0.7956, 0.6383], ["O", 0.0459, 0.3201, 0.9053], ["O", 0.3696, 0.1589, 0.9636], ["O", 0.2908, 0.129, 0.64], ["O", 0.9612, 0.0989, 0.7522], ["O", 0.8139, 0.6827, 0.9594], ["Zr", 0.8806, 0.8973, 0.6725], ["O", 0.8415, 0.4445, 0.7404], ["O", 0.503, 0.4948, 0.6431], ["O", 0.1698, 0.9206, 0.9109]]}, "definitions": "The barrier for holes is the channel's valence edge less the insulator's, and that for electrons is the insulator's conduction edge less the channel's. By our own rule, the glass's valence edge passes over one filled level for every 20 anions, which in oxides usually puts it 0.2 to 0.7 eV under the highest, and with nitrogen can put it further. Its conduction edge passes over up to as many empty levels that are spread over fewer than ten atoms.", "run_times": ["r²SCAN and HSE06 on the channel's crystal (4 atoms): 11 s on 16 vCPUs (Intel Xeon).", "melt, quench and vibrations of the glass with PET-MAD, 6 runs (102 atoms): 1,764 to 1,959 s each on 4 vCPUs (AMD EPYC).", "r²SCAN relaxation of the glass in the DFT code, 6 runs (102 atoms): 129 to 312 s each on 16 vCPUs (AMD EPYC, Intel Xeon).", "levels of the glass in the DFT code, once with HSE06 and twice with dielectric-dependent PBE0, 6 runs (102 atoms): 191 to 314 s each on 16 vCPUs (AMD EPYC, Intel Xeon).", "melt and quench of the insulator on the channel with PET-MAD, 10 runs (288 atoms): 679 to 1,667 s each on 16 vCPUs (AMD EPYC, Intel Xeon).", "r²SCAN relaxation of the stack in the DFT code, 10 runs (378 atoms): 365 to 804 s each on 16 vCPUs (AMD EPYC, Intel Xeon)."]}